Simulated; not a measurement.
{"formula": "Na3TlPu2Se6", "space_group": "C2/m", "property": "magnetic ground state among collinear orders", "method": {"name": "r²SCAN+rVV10", "program": "dft", "known_error": "On compounds of Ce, Yb and the actinides in our tests, it told rightly whether a magnet has a net moment or is an antiferromagnet in 29 of 41, and gave moments to 30 of 43 that have no magnetic order."}, "notes": ["The moments are spins alone, and a site's is that within a sphere whose radius is about 0.4 of its atom's shortest bond.", "A label such as Se1 counts that element's sites, in the structure's order.", "The values with spin–orbit coupling rest on a further run, with no atom moved and the spins started along c. All the others leave it out. A small change in an actinide's spin doesn't show that the coupling matters little.", "A partly filled 5f shell has several states in r²SCAN, and a calculation can end in one that is up to 0.1 eV per atom above the lowest, with another gap and another ranking of the magnetic orders.", "The moments on plutonium are the spins alone, without the orbital moment, which opposes the spin and is usually as large or larger. The real moments on plutonium, and their order, may be quite different, or they may vanish. With five 5f electrons plutonium's real moment is about 1 μB at most, and with six it is zero, so a larger spin here doesn't mean a larger real moment.", "r²SCAN puts the filled 5f levels of plutonium too high and the empty ones too low, so the real gap may be much wider than r²SCAN's.", "The ground state's band edges weren't searched for again with spin–orbit coupling, so its gap with that may be too wide. The ground state's two gaps alone don't show whether spin–orbit coupling has inverted the bands."], "caution": "Some of these results are doubtful; see the notes after them.", "values": {"magnetic_order": "antiferromagnetic", "kind_of_order_is_decided_in_this_method": false, "net_moment_μB_per_formula_unit": 0.0, "site_moments_μB": {"Pu": [4.27, -4.27], "Se1": [0.1, -0.1], "Se2": [0.13, -0.13]}, "with_spin_orbit": {"sizes_of_spin_moments_μB": {"Pu": 4.04}}, "without_it_on_the_same_k_points": {"sizes_of_spin_moments_μB": {"Pu": 4.27}}, "list_of_orders": [{"order": "the ground state's order (spins opposed in none of the Pu–Pu pairs at 4.25 Å, none at 4.34 Å and all at 7.13 Å)", "energy_meV_per_magnetic_atom": -1.0}, {"order": "parallel spins", "energy_meV_per_magnetic_atom": 0}, {"order": "spins opposed in none of the Pu–Pu pairs at 4.25 Å, all at 4.34 Å and all at 7.13 Å", "energy_meV_per_magnetic_atom": 9.8}, {"order": "spins opposed in none of the Pu–Pu pairs at 4.25 Å, all at 4.34 Å and none at 7.13 Å", "energy_meV_per_magnetic_atom": 10.6}, {"order": "spins opposed in all of the Pu–Pu pairs at 4.25 Å, none at 4.34 Å and none at 7.13 Å", "energy_meV_per_magnetic_atom": 36}]}, "structure": {"cell": {"a": 7.39, "b": 12.898, "c": 7.183, "beta": 110.78}, "sites": [["Na", "2a", 0, 0, 0], ["Na", "4g", 0, 0.3468, 0], ["Tl", "2d", 0, 0.5, 0.5], ["Pu", "4h", 0, 0.1683, 0.5], ["Se", "4i", 0.2125, 0, 0.7369], ["Se", "8j", 0.2348, 0.1843, 0.263]], "relaxed_in": "r²SCAN+rVV10", "starting_structure": "a calculated one from the Alexandria database"}, "ground_state": {"method": "r²SCAN+rVV10", "program": "dft", "energy_above_hull_meV_per_atom": 25}, "notes_on_the_results": {"notes": ["By their coarse meshes of k-points, the list's energies can be several meV off.", "The magnetic order is undecided, since the lowest states are too close to rank with confidence. One of them has a net moment of 8.0 μB per formula unit, and the values are for another. Spins are parallel out to 4.34 Å, and opposed in all of the Pu–Pu pairs at 7.13 Å and in all at 7.18 Å. The spins form alternating (001) layers, 6.7 Å apart.", "This is the lowest state found from 13 collinear starts. The list's distances and energies, per Pu, are from rougher runs with fewer k-points, on the structure relaxed from parallel spins. With the full k-points, and relaxed only where that promised a gain, this state lies 1.0 meV per Pu below parallel spins. Relaxing this order promised next to no gain, so its structure is the one to which the parallel start relaxed. The list leaves out further states, from +14.5 up."]}}